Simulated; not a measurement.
{"formula": "Dy2O2Te", "space_group": "I4/mmm", "property": "effective masses", "method": {"name": "r²SCAN without spin–orbit coupling or phonons, as the bare bands' conductivity masses, averaged over each edge's carriers at 300 K", "program": "Our DFT code and BoltzTraP2 26.3.1", "known_error": "We have no test with 4f electrons in the core, and in our tests against HSE06 with spin–orbit coupling, r²SCAN's mean masses were 8% off for the electrons of 12 semiconductors and 13% off for the holes of nine, which were mostly too light."}, "notes": ["A carrier's mass is the harmonic mean over directions.", "The distance to the next band is the least at one k-point, among the states within 0.1 eV of the edge.", "Spin–orbit coupling on its heavy atoms can change the masses markedly.", "Real 4f levels, which are left out, can lie within the gap, and then take the place of a band edge.", "Values are capped at 50 mₑ. A heavier mass is only rough, and the interpolation's noise can make it far too light.", "Coordinates of k are in the reciprocal axes of the conventional cell.", "The remaining notes are on the crystal's structure and ground state.", "A real form can lie above another if it is made at high pressure or temperature. DFT can also misrank two forms, as r²SCAN puts rutile above anatase, and hcp Co above bcc.", "Dy is calculated as trivalent, with its 4f electrons held in the core, so their moment and levels are left out. Its PAW file is pslibrary's, regenerated with an added f projector that was set by agreement with VASP.", "The gap in r²SCAN is typically 20 to 30% too narrow, by our tests.", "The ground state's values with spin–orbit coupling are our DFT code's without it, plus the changes that VASP finds in r²SCAN, since our DFT code can't add it with our PAW files that hold 4f electrons in the core."], "caution": "The crystal's structure or ground state is in some doubt; see the notes after the results.", "values": {"electron_mass_mₑ": 1.7, "electron_masses_by_direction_mₑ": {"in the ab plane": 1.2, "along c": "over 50"}, "electron_density_of_states_mass_mₑ": 4.0, "effective_density_of_conduction_states_at_300_K_per_cm3": 2e+20, "conduction_bottom_at": "zone-boundary point k = (0.5, 0.5, 0)", "distance_to_the_next_conduction_band_eV": 1.45, "hole_mass_mₑ": 0.46, "hole_masses_by_direction_mₑ": {"in the ab plane": 0.32, "along c": 5.2}, "hole_density_of_states_mass_mₑ": 2.8, "effective_density_of_valence_states_at_300_K_per_cm3": 1.2e+20, "valence_top_at": "near k = (0.42, 0, 0.01)", "distance_to_the_next_valence_band_eV": 1.45}, "structure": {"cell": {"a": 3.911, "c": 12.439}, "sites": [["Dy", "4e", 0, 0, 0.3372], ["O", "4d", 0, 0.5, 0.25], ["Te", "2a", 0, 0, 0]], "relaxed_in": "r²SCAN", "starting_structure": "a measured one from the Crystallography Open Database"}, "ground_state": {"method": "r²SCAN", "program": "our DFT code", "energy_above_hull_meV_per_atom": 8, "magnetic_order_without_4f_moments": "none"}, "notes_on_the_results": {"notes": ["Electrons, whose edge lies at the zone-boundary point k = (0.5, 0.5, 0): 1.16 mₑ in the ab plane and 210 along c, with a harmonic mean of 1.73. Their density-of-states mass, with all bands and valleys, is 3.99 mₑ. At the edge's own wavevector, the next band lies 1.53 eV higher. Among the states within 0.1 eV of the edge, that vertical distance falls to about 1.45 eV.", "The remaining notes are on the crystal's structure and ground state.", "The crystal lies 8 meV per atom above another structure of this formula, one from our own calculations in space group Pnma."]}, "run_times": {"this_property": ["Our DFT code, r²SCAN single point with band energies, 7 runs (5 atoms, 100 k-points): from 4 s (bands at 65 k-points) to 10 s (bands at 320 k-points) on 4 vCPUs (AMD EPYC), summing to 52 s.", "BoltzTraP2, band interpolation and Boltzmann transport (5 atoms, 3 bands, 792 irreducible k-points): 33 s on 4 vCPUs (AMD EPYC).", "Together these used 5.7 vCPU-minutes."]}}